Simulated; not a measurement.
{"formula": "VAl10", "space_group": "Fd-3m", "property": "phonon spectrum", "method": {"name": "harmonic phonons by finite displacements in r²SCAN", "program": "The DFT code for the forces and phonopy 4.13 for the interpolation, with our own scripts for the force constants and sums", "known_error": "In our tests on crystals that r²SCAN makes metals without moments, the entropy at 298 K was typically 2% from the measured one and at worst 13% too low (13 crystals), the highest optical frequency at Γ, without any longitudinal shift, typically 4% and at worst 14% (14), and the zone's boundary wasn't tested."}, "notes": ["The force constants are from frozen waves at 2 distinct wavevectors, on a superlattice that is at least 14 Å across.", "The electrons are smeared by 0.15 eV, which weakens any anomaly that comes from the Fermi surface.", "The sums over the modes are given whether or not the crystal survives to each temperature, and leave out anharmonicity, thermal expansion and the electrons' part.", "The k-points can move a metal's low modes far: in our tests a denser mesh raised one by half in one metal, and made a large imaginary one real in another.", "An instability that the Fermi surface causes between the calculated wavevectors could be missed, as could a weak one to a uniform strain.", "The Debye temperature is that of a Debye spectrum with the same mean frequency, and can lie far from the usual one, which rests on the sound waves.", "The dispersion's lines are in the reciprocal axes of the conventional cell, and run from Γ up to the wave that doubles the primitive cell. A point with * is interpolated, which is least sure for the lowest branches, and can make a real mode imaginary. Only the lowest and the highest modes are listed, and … stands for the rest."], "structure": {"origin_choice": 2, "cell": {"a": 14.339}, "sites": [["V", "16c", 0, 0, 0], ["Al", "16d", 0.5, 0.5, 0.5], ["Al", "48f", 0.2649, 0.125, 0.125], ["Al", "96g", 0.0597, 0.0597, 0.8233]], "relaxed_in": "r²SCAN", "starting_structure": "a calculated one from the Materials Project"}, "values": {"has_imaginary_modes": false, "highest_frequency_cm-1": 440, "optical_frequencies_at_gamma_cm-1": [97, 97, 97, 102, 124, 124, 124, 133, 133, 133, 136, 136, 137, 138, 138, 138, 144, 144, 144, 146, 146, 155, 155, 156, 156, 156, 165, 165, 165, 171, 171, 171, 174, 174, 174, 175, 175, 175, 177, 190, 190, 190, 192, 192, 205, 205, 205, 209, 209, 209, 216, 216, 223, 223, 223, 223, 223, 223, 234, 234, 234, 239, 239, 239, 246, 246, 246, 259, 259, 259, 260, 260, 260, 260, 266, 269, 269, 269, 275, 275, 276, 276, 278, 278, 278, 292, 292, 292, 294, 294, 298, 298, 298, 307, 317, 317, 317, 321, 321, 321, 329, 335, 335, 335, 336, 345, 345, 353, 353, 353, 357, 357, 368, 368, 368, 392, 392, 392, 400, 400, 400, 413, 417, 419, 419, 419, 440, 440, 440], "frequencies_at_zone_boundary_cm-1": {"X": [82, 82, 95, 95, 104, 104, 113, 113, 123, 123, 128, 128, 130, 130, 137, 137, 138, 138, 141, 141, 143, 143, 144, 144, 152, 152, 158, 158, 159, 159, 161, 161, 162, 162, 171, 171, 180, 180, 181, 181, 184, 184, 186, 186, 190, 190, 192, 192, 202, 202, 204, 204, 209, 209, 214, 214, 221, 221, 224, 224, 231, 231, 234, 234, 236, 236, 236, 236, 241, 241, 246, 246, 254, 254, 255, 255, 260, 260, 269, 269, 270, 270, 277, 277, 282, 282, 286, 286, 290, 290, 294, 294, 299, 299, 301, 301, 302, 302, 309, 309, 310, 310, 319, 319, 321, 321, 334, 334, 352, 352, 375, 375, 375, 375, 380, 380, 385, 385, 388, 388, 390, 390, 403, 403, 406, 406, 419, 419, 429, 429, 434, 434]}, "dispersion_cm-1": {"(ζ, 0, 0)": {"ζ = 0": [0, 0, 0, 97, 97, 97, 102, 124, 124, 124, 133, 133, 133, 136, 136, 137, 138, 138, 138, 144, 144, 144, 146, 146, 155, 155, 156, 156, 156, 165, 165, 165, 171, 171, 171, 174, 174, 174, "…", 400, 400, 400, 413, 417, 419, 419, 419, 440, 440, 440], "ζ = 1/2*": [54, 54, 82, 94, 101, 101, 109, 109, 117, 117, 132, 132, 135, 135, 136, 136, 138, 140, 140, 140, 145, 145, "…", 413, 419, 419, 422, 437, 437, 437], "ζ = 1": [82, 82, 95, 95, 104, 104, 113, 113, 123, 123, 128, 128, 130, 130, 137, 137, 138, 138, 141, 141, 143, 143, 143, 143, 152, 152, 158, 158, 159, 159, "…", 403, 403, 406, 406, 419, 419, 429, 429, 434, 434]}, "(ζ, ζ, 0)": {"ζ = 0": [0, 0, 0, 97, 97, 97, 102, 124, 124, 124, 133, 133, 133, 136, 136, 137, 138, 138, 138, 144, 144, 144, 146, 146, 155, 155, 156, 156, 156, 165, 165, 165, 171, 171, 171, 174, 174, 174, "…", 400, 400, 400, 413, 417, 419, 419, 419, 440, 440, 440], "ζ = 1/2*": [63, 74, 92, 98, 102, 103, 105, 113, 117, 119, 130, 132, 133, 134, 134, 136, "…", 419, 426, 434, 436, 437], "ζ = 1": [82, 82, 95, 95, 104, 104, 113, 113, 123, 123, 128, 128, 130, 130, 137, 137, 138, 138, 141, 141, 143, 143, 143, 143, 152, 152, 158, 158, 159, 159, "…", 403, 403, 406, 406, 419, 419, 429, 429, 434, 434]}, "(ζ, ζ, ζ)": {"ζ = 0": [0, 0, 0, 97, 97, 97, 102, 124, 124, 124, 133, 133, 133, 136, 136, 137, 138, 138, 138, 144, 144, 144, 146, 146, 155, 155, 156, 156, 156, 165, 165, 165, 171, 171, 171, 174, 174, 174, "…", 400, 400, 400, 413, 417, 419, 419, 419, 440, 440, 440], "ζ = 1/4*": [43, 43, 77, 97, 99, 99, 106, 114, 114, 123, 133, 134, 134, 135, 136, 136, 138, 138, 138, 141, 141, 146, "…", 414, 418, 418, 423, 437, 438, 438], "ζ = 1/2*": [66, 66, 93, 93, 99, 106, 115, 115, 121, 125, 131, 131, 132, 134, 134, 136, 138, 138, 139, 140, 140, 144, "…", 409, 416, 416, 429, 430, 437, 437]}}, "density_of_states": {"bin_width_cm-1": 25, "percent_of_modes": [0, 0, 1, 2, 4, 11, 10, 9, 8, 9, 9, 9, 8, 3, 4, 7, 4, 3]}, "mean_frequency_cm-1": 246, "mean_frequency_by_element_cm-1": {"V": 281, "Al": 242}, "debye_temperature_of_the_mean_frequency_K": 471, "widest_gap_cm-1": 0, "zero_point_energy_meV_per_atom": 45.7, "vibrational_free_energy_meV_per_atom": {"50 K": 46, "100 K": 44, "200 K": 33, "298 K": 12, "600 K": -92, "1000 K": -288}, "vibrational_entropy_J_per_K_mol_atoms": {"50 K": 1.0, "100 K": 5.5, "200 K": 16.1, "298 K": 24.3, "600 K": 40.6, "1000 K": 53.1}, "isochoric_heat_capacity_J_per_K_mol_atoms": {"50 K": 3.1, "100 K": 10.7, "200 K": 19.1, "298 K": 22.0, "600 K": 24.1, "1000 K": 24.6}, "isochoric_specific_heat_at_298_K_J_per_g_K": 0.753, "mean_on_site_force_constant_N_per_m": {"V": 257, "Al": 107}, "rms_displacement_along_one_axis_at_298_K_Å": {"V": 0.058, "Al": 0.092}, "rms_displacement_along_one_axis_at_0_K_Å": {"V": 0.037, "Al": 0.056}}, "ground_state": {"method": "r²SCAN", "program": "dft", "energy_above_hull_meV_per_atom": 25, "magnetic_order": "none"}, "notes_on_the_results": {"notes": ["The zone's boundary is listed only where a wave doubles the cell. The softest mode there has 90% of its kinetic energy on Al and 10% on V. Al moves furthest.", "The spectrum has no gap wider than 6 cm⁻¹."]}, "run_times": {"this_property": ["r²SCAN single point, 21 runs: from 13 s (44 atoms, 4×4×4 k-mesh) to 2.3 min (88 atoms, 32 k-points) on 16 vCPUs (AMD EPYC), summing to 26 min.", "phonopy, phonon spectrum and thermal properties from given force constants (44 atoms): 2 s on 4 vCPUs (AMD EPYC).", "phonopy, phonon density of states from given force constants (44 atoms): 2 s on 4 vCPUs (AMD EPYC).", "phonopy, phonon dispersion from given force constants (44 atoms): 2 s on 4 vCPUs (AMD EPYC).", "Together these used 7.1 vCPU-hours."]}}